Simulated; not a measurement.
{"formula": "C15H8ClFO2", "space_group": "P-1", "property": "Bader charges", "method": {"name": "r²SCAN+rVV10, with Bader's analysis of the density", "program": "our DFT code", "known_error": "In our tests on over 100 crystals, our DFT code's and VASP's mean charges of an element differed by 0.01 e in the median, and by about 0.3 e at most, in perchlorates, where our DFT code's match a calculation with all the electrons."}, "notes": ["Sites are numbered by element in the order of the structure's list, and are given only where an element's atoms differ by 0.05 e or more.", "A Bader charge is not an oxidation state: in a salt it's usually smaller, and in an alloy it also counts how the atoms share the space.", "Our own script averages the atoms' charges, and gives any maximum of the density on a bond between two like atoms of a non-metal or metalloid to those atoms.", "The remaining notes are on the crystal's structure and ground state.", "In a crystal of molecules, the gap in r²SCAN+rVV10 was typically 35 to 45% narrower than by G₀W₀ in our tests."], "structure": {"cell": {"a": 7.066, "b": 7.314, "c": 11.457, "alpha": 78.86, "beta": 83.01, "gamma": 77.22}, "sites": [["C", "2i", 0.0204, 0.0435, 0.1978], ["C", "2i", 0.0633, 0.7324, 0.9871], ["C", "2i", 0.1178, 0.864, 0.8901], ["C", "2i", 0.1951, 0.6404, 0.0698], ["C", "2i", 0.2245, 0.1233, 0.6961], ["C", "2i", 0.2355, 0.4592, 0.5932], ["C", "2i", 0.2511, 0.2666, 0.5892], ["C", "2i", 0.2493, 0.5933, 0.4906], ["C", "2i", 0.2844, 0.2159, 0.4762], ["C", "2i", 0.2833, 0.5342, 0.3805], ["C", "2i", 0.3029, 0.3439, 0.3718], ["C", "2i", 0.3062, 0.9044, 0.8762], ["C", "2i", 0.3563, 0.0397, 0.7752], ["C", "2i", 0.3823, 0.68, 0.0566], ["C", "2i", 0.4379, 0.8098, 0.9613], ["H", "2i", 0.0823, 0.2963, 0.0043], ["H", "2i", 0.1529, 0.5375, 0.1444], ["H", "2i", 0.2333, 0.7414, 0.4971], ["H", "2i", 0.2932, 0.6401, 0.3009], ["H", "2i", 0.3288, 0.2931, 0.2874], ["H", "2i", 0.4169, 0.1603, 0.0504], ["H", "2i", 0.4861, 0.6065, 0.121], ["H", "2i", 0.5004, 0.0722, 0.7618], ["O", "2i", 0.0423, 0.0825, 0.7075], ["O", "2i", 0.1852, 0.067, 0.1964], ["Cl", "2i", 0.1966, 0.5362, 0.7298], ["F", "2i", 0.2992, 0.0317, 0.4698]], "relaxed_in": "r²SCAN+rVV10", "starting_structure": "a measured one from the Crystallography Open Database"}, "values": {"mean_charges_e": {"C": 0.17, "H": 0.09, "O": -1.19, "Cl": -0.25, "F": -0.69}, "charges_of_unlike_sites_e": {"C1": 1.54, "C2": -0.03, "C3": -0.01, "C4": -0.03, "C5": 0.45, "C6": 0.05, "C7": 0.08, "C8": 0.04, "C9": 0.51, "C10": -0.01, "C11": 0.02, "C12": -0.01, "C13": 0.06, "C14": -0.04, "C15": -0.03, "H1": 0.08, "H2": 0.07, "H3": 0.11, "H4": 0.07, "H5": 0.1, "H6": 0.1, "H7": 0.06, "H8": 0.13, "O1": -1.15, "O2": -1.23}, "mean_basin_volumes_Å3": {"C": 10.1, "H": 6.3, "O": 16.3, "Cl": 29.6, "F": 15.8}}, "ground_state": {"method": "r²SCAN+rVV10", "program": "our DFT code", "energy_above_hull_meV_per_atom": 265, "magnetic_order": "none"}, "notes_on_the_results": {"notes": ["The remaining notes are on the crystal's structure and ground state.", "Its volume ends 7% smaller than in the measured structure from which it began. The calculation leaves out thermal and zero-point expansion."]}, "run_times": {"this_property": ["Our DFT code, r²SCAN+rVV10 single point with Bader charges (54 atoms, 80 k-points): 37 s on 16 vCPUs (Intel Xeon)."]}}